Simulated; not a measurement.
{"formula": "Ir2CoGa", "space_group": "P4/mmm", "property": "electric field gradients and quadrupole couplings", "method": {"name": "r²SCAN", "program": "dft", "known_error": "These runs use the DFT code's usual PAW data, as the ground state did."}, "notes": ["The gradients are for atoms at rest. Vzz is the tensor's principal value of largest size. A coupling is the size of eQVzz/h, for the isotope's tabulated quadrupole moment Q (Stone, IAEA, INDC(NDS)-0833, 2021).", "Spin–orbit coupling is left out, which can move the gradients at and beside Ir. In our tests it moved some heavy elements' by next to nothing, and Bi's in Bi₂Se₃ by over half.", "The gradients are those of the magnetic state, whose order, uneven filling of the orbitals or slight distortion can give a site a gradient or an asymmetry that the structure's symmetry forbids. Where it makes a site's atoms differ, the largest is given. An NQR line leaves out the hyperfine field of that order, which would split it.", "The remaining notes are on the crystal's structure and ground state.", "r²SCAN puts the magnetic metals Cr, Fe and Co too low in energy beside many of their compounds, so one that has been made can seem unstable, most of all where that element is among its competing phases.", "r²SCAN can give a metal moments that are too large, or that the real one lacks, and can choose the wrong order."], "caution": "Some of these results are doubtful; see the notes after them.", "values": {"sites": {"Ir": {"Vzz_1e21_V_per_m2": -0.64, "asymmetry": 0.0, "Vzz_axis": "along c", "isotope": "191Ir", "quadrupole_coupling_size_MHz": 12.7, "highest_NQR_line_MHz": 6.33}, "Co": {"Vzz_1e21_V_per_m2": -3.53, "asymmetry": 0.0, "isotope": "59Co", "quadrupole_coupling_size_MHz": 35.8, "highest_NQR_line_MHz": 7.68}, "Ga": {"Vzz_1e21_V_per_m2": -1.49, "asymmetry": 0.0, "isotope": "69Ga", "quadrupole_coupling_size_MHz": 6.18, "highest_NQR_line_MHz": 3.09}}}, "structure": {"cell": {"a": 2.987, "c": 6.005}, "sites": [["Ir", "2g", 0, 0, 0.2498], ["Co", "1c", 0.5, 0.5, 0], ["Ga", "1d", 0.5, 0.5, 0.5]], "relaxed_in": "r²SCAN", "starting_structure": "a calculated one from the Alexandria database"}, "ground_state": {"method": "r²SCAN", "program": "dft", "energy_above_hull_meV_per_atom": 74, "magnetic_order": "ferromagnetic"}, "notes_on_the_results": {"notes": ["By Löwdin's projections in the DFT code, Ir's d orbitals hold 8.15 electrons, and dxy + dx²−y² − (dxz + dyz)/2 − dz² is −0.01, with z along the axis of Vzz. These counts move charge from anions to cations, so they compare only between sites with like neighbours, and to about 0.03 electron. A positive imbalance makes Vzz more positive, but uneven p orbitals, which aren't counted, often outweigh it.", "The gradient at Ir is less sure than the known error says.", "At Co and Ga, a coarser mesh of k-points may change the gradient by up to a quarter, or by 0.04 × 10²¹ V/m² where it is small.", "The remaining notes are on the crystal's structure and ground state.", "The crystal's relaxation moved far from the starting structure.", "Another structure of this formula, one built by analogy with a form of Ir₂FeGa, in space group Fm-3m, lies 41 meV per atom below the crystal."]}, "run_times": {"this_property": ["r²SCAN single point with electric field gradients (4 atoms, 18,772 k-points, spin-polarised): 96 s on 16 vCPUs (Intel Xeon).", "r²SCAN single point with electric field gradients on a coarser k-mesh as a check (4 atoms, 7,056 k-points, spin-polarised): 2.7 min on 4 vCPUs (Intel Xeon).", "r²SCAN single point (4 atoms, 3,872 k-points, spin-polarised): 1.8 min on 4 vCPUs (Intel Xeon).", "Together these used 44 vCPU-minutes."]}}